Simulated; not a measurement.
{"formula": "AgCd2AlO4", "space_group": "I-42m", "property": "Bader charges", "method": {"name": "r²SCAN, with Bader's analysis of the density", "program": "our DFT code", "known_error": "In our tests on over 100 crystals, our DFT code's and VASP's mean charges of an element differed by 0.01 e in the median, and by about 0.3 e at most, in perchlorates, where our DFT code's match a calculation with all the electrons."}, "notes": ["A Bader charge is not an oxidation state: in a salt it's usually smaller, and in an alloy it also counts how the atoms share the space.", "Our own script averages the atoms' charges, and gives any maximum of the density on a bond between two like atoms of a non-metal or metalloid to those atoms.", "The remaining notes are on the crystal's structure and ground state.", "r²SCAN puts Cu's and Ag's filled d levels too high, so such a compound's gap is typically 0.8 to 1.5 eV too narrow, and can close."], "structure": {"cell": {"a": 5.116, "c": 8.756}, "sites": [["Ag", "2a", 0, 0, 0], ["Cd", "4d", 0, 0.5, 0.25], ["Al", "2b", 0, 0, 0.5], ["O", "8i", 0.2011, 0.2011, 0.3854]], "relaxed_in": "r²SCAN", "starting_structure": "a calculated one from the Alexandria database"}, "values": {"mean_charges_e": {"Ag": 0.59, "Cd": 1.24, "Al": 2.55, "O": -1.41}, "mean_basin_volumes_Å3": {"Ag": 19.9, "Cd": 16.3, "Al": 3.6, "O": 14.6}}, "ground_state": {"method": "r²SCAN", "program": "our DFT code", "energy_above_hull_meV_per_atom": 93, "magnetic_order": "none"}, "run_times": {"this_property": ["Our DFT code, r²SCAN single point with Bader charges (8 atoms, 300 k-points): 14 s on 4 vCPUs (Intel Xeon)."]}}